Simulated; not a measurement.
{"formula": "Sc4Nb2C3Bi3", "space_group": "C2/c", "property": "orbital make-up of the electronic states", "method": {"name": "r²SCAN, with Löwdin's projections of the states", "program": "our DFT code", "known_error": "In our tests on 61 crystals, our DFT code and VASP agreed within 0.05 eV on a centre and 1 point on a share nine times in ten, but another choice of orbitals often changes a share by 10 to 60% of itself, and typically moves a centre by 0.1 eV, or by 0.3 for an early metal's d and 0.7 for a metal's p."}, "notes": ["Our DFT code projects the states on free atoms' orbitals, made orthogonal by Löwdin's method, and our own script averages over energy, so counts and shares are approximate.", "A shell's centre is the mean energy of the middle 80% of its filled states, over all its element's atoms, and its marks are the means around their 10% and 90% points. Its count includes its share of the bonds, so a formally empty shell has one too.", "Energies are from the Fermi level, and states are counted down to −17 eV. A shell may have gaps between its marks, so its centre is a mean and needn't be a level. Weight in a distant band can pull a mark far out, and the centre too.", "Densities of states are of both spins, and are converged to about 5%, except beside narrow peaks and in dips. Those at the Fermi level are averaged over about 0.1 eV, so beside a steep edge they take in its tail.", "The rest of the states lies in shells that aren't named, such as most elements' outer s, or in no orbital, as between the atoms. Most metals' empty p shells aren't projected on, so their neighbours' counts and shares take in part of that weight.", "The d shell of Sc is wide enough to take in part of the neighbours' states, so its weight in the filled states and at the Fermi level can be too high.", "These states are calculated without spin–orbit coupling, which would split Bi 6p."], "structure": {"cell": {"a": 10.181, "b": 5.904, "c": 14.706, "beta": 103.09}, "sites": [["Sc", "8f", 0.1104, 0.0735, 0.0826], ["Sc", "8f", 0.2177, 0.0891, 0.4172], ["Nb", "8f", 0.0638, 0.4127, 0.926], ["C", "4c", 0.25, 0.25, 0], ["C", "8f", 0.0791, 0.262, 0.5], ["Bi", "4e", 0, 0.9051, 0.25], ["Bi", "8f", 0.1628, 0.4224, 0.2491]], "relaxed_in": "r²SCAN", "starting_structure": "a calculated one from the Open Quantum Materials Database"}, "values": {"filled_shells": {"Sc 3d": {"electrons_per_atom": 1.9, "centre_eV": null, "lower_mark_eV": null, "upper_mark_eV": -0.4}, "Nb 4d": {"electrons_per_atom": 4.1, "centre_eV": -2.92, "lower_mark_eV": null, "upper_mark_eV": -0.5}, "C 2p": {"electrons_per_atom": 3.4, "centre_eV": -3.3, "lower_mark_eV": -4.6, "upper_mark_eV": -2.3}, "Bi 6s": {"electrons_per_atom": 1.7, "centre_eV": -11.66, "lower_mark_eV": -13.4, "upper_mark_eV": -7.5}, "Bi 6p": {"electrons_per_atom": 3.5, "centre_eV": -3.52, "lower_mark_eV": null, "upper_mark_eV": -1.2}}, "states_at_the_fermi_level_per_eV_per_atom": 0.44, "mean_states_per_eV_per_atom_in_ranges_from_the_fermi_level": {"−1.5 to 0 eV": 0.37, "−0.3 to 0 eV": 0.43, "0 to 0.3 eV": 0.47, "0 to 1.5 eV": 0.55}, "shares_at_the_fermi_level_percent": {"Sc 3d": 35, "Nb 4d": 30, "Bi 6p": 24, "C 2p": 5, "Bi 6s": 2, "the rest": 4}, "states_at_the_fermi_level_per_eV_per_atom_of_its_element": {"Sc 3d": 0.46, "Nb 4d": 0.81, "C 2p": 0.092, "Bi 6s": 0.027, "Bi 6p": 0.43}}, "ground_state": {"method": "r²SCAN", "program": "our DFT code", "energy_above_hull_meV_per_atom": 152, "magnetic_order": "none"}, "notes_on_the_results": {"notes": ["Part of Sc 3d lies far down, among the s bands, which pull its lower mark down to −7.8 eV, and can pull its centre too, which comes out at −2.56 eV, so neither is given as a value.", "Part of Nb 4d lies far down, among the s bands, which pull its lower mark down to −7.5 eV, so that isn't given as a value.", "Part of Bi 6p lies far down, among the s bands, which pull its lower mark down to −6.4 eV, so that isn't given as a value.", "Within 1.5 eV of the Fermi level the density of states, per eV and atom and averaged over about 0.1 eV, is highest (0.74) at the upper end of that range. Within 1.5 eV of the Fermi level it is lowest (0.20) at −1.45 eV."]}, "run_times": {"this_property": ["Our DFT code, r²SCAN single point with density of states (24 atoms, 147 k-points, 845-point k-mesh for the density of states): 3.2 min on 16 vCPUs (Intel Xeon)."]}}